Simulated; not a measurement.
{"property": "core-level binding energies and their shifts (XPS)", "surface": "bare W(110)", "species": "WF6 (tungsten hexafluoride), adsorbed whole. 3 of its F are each bonded to 1 W of the surface.", "structure_from": "r²SCAN+rVV10 in our DFT code relaxed it, after a search with a learned potential. It's the lowest structure found in which the adsorbate stays whole, but the search also met a lower product of a reaction. In that functional it lies at -2.19 eV from the clean slab and the free adsorbate.", "series": ["Core levels after adsorption of compounds of W on bare W(110), changing the ligands", "Core levels after adsorption of the compounds MF6 on bare W(110), changing the central atom M", "Core levels after adsorption of WF6 on the close-packed faces of bare metals, changing the metal", "Core levels after adsorption of WF6 on the metals, nitrides and oxides that meet in selective deposition, changing the surface"], "slab": "The slab was cut from the bulk crystal, with 4 atomic layers. The lowest 2 are held at the bulk's places. Here its cell has 65 W and 6 F in all, on 1.13 nm², which makes 0.88 of the added species per nm².", "definition": "A binding energy is the energy that takes one electron out of that atom's core shell, with the other electrons relaxed and the nuclei held, as in the main line of an X-ray photoelectron spectrum (XPS). It counts from the Fermi level. For a shift from a gas, the clean face's work function is added. A shift is this line less the other, so that a positive one is a higher binding energy. Its initial-state part is the change in the depth of the shell's Kohn–Sham level without a hole, and its final-state part is the rest, which is negative where the hole is better screened. Satellites, multiplets and vibrations are left out.", "method": "Plane-wave PAW DFT in VASP 6.6.1, in r²SCAN, RPBE and PBEsol, all on that one structure, with a cutoff of 450 eV, real-space projectors, Gaussian smearing of 0.15 eV, a Γ-centred 3×3 mesh, and the Coulomb kernel cut off across the vacuum. The PAW files are W_sv_GW and F. Each energy is the difference of two self-consistent total energies, with and without the hole (ΔSCF). The hole is spherical and has no spin, and the rest of the core is frozen. The runs have no spin. The electron goes to the Fermi level. Our own classical correction, for a charge and its mirror image with the calculated dipole, takes out the repulsion of the hole's periodic images. Charges are Bader's, from critic2, and count the hole's own. They're only a rough guide to a shift, since a hole makes its atom's basin swell, and the border between two atoms of one element moves easily. So a species' gain of Bader electrons overstates what the hole draws from the slab, most of all where its atom is bonded to the surface. A bond here is a distance within about 0.4 Å of the sum of two covalent radii.", "scale": "The calculation gives only differences, so each functional is made to match one measured line of each element, which no shift depends on: W 4f7/2 at 31.4 eV from the Fermi level in tungsten (as given by the X-Ray Data Booklet); F 1s at 694.31 eV in HF gas (as given by Beach, 1985).", "known_errors": "Our lab check was on faces of metals, clean and with atoms or small molecules. r²SCAN missed 19 measured shifts of the substrate's own top atoms by 0.07 eV on average, or 20% of their mean size (RPBE by 0.06 eV and PBEsol by 0.06 eV), and by 0.1 at most, and had the right sign in 15 of the 15 of 0.2 eV or more. It missed 34 binding energies by 0.20 eV on average, or 0.05% (RPBE by 0.26 eV and PBEsol by 0.27 eV), and by 0.7 at most. In a change of those from one species or surface to another it missed by 0.29 eV, or 23% of the changes' mean size. That met our own marks. It had no case like this one, with such a species on this sort of substrate, so these values' errors may be larger. A transition metal's own line in a compound is less sure: r²SCAN missed 6 measured shifts of Ti, Cr, Fe and Co between gases by 0.45 eV on average, or 18% (HSE06 by 0.30 eV). On the molecules by which we chose the PAW files, r²SCAN's shifts differed on average from those of all-electron PySCF, whose whole core relaxes, by 0.07 eV for W (1%; 4 molecules; 0.03 eV in the final-state part alone) and 0.03 eV for F (3%; 8 molecules; 0.01 eV in the final-state part alone). In tests on Al, Cu or Ru, a line moved by 0.02 eV on average and 0.07 at most with the holes twice as far apart, at the same coverage (6 holes, in PBEsol); by 0.01 eV on average and 0.02 at most with a finer k-mesh (6 holes, in PBEsol); by 0.04 eV on average and 0.14 at most with a cutoff of 600 eV and exact projectors (6 holes, in r²SCAN). At the top of a tall species the holes' distance moved one by 0.11 eV. No thicker slab of a metal was tested. No shift of a surface species from a free molecule was checked against measurements, and such a one also has the error of the face's vacuum level. The lines are for this coverage, and include the field of the species in the other cells. In three PBEsol tests outside metals, a quarter of the coverage moved a line by 0.14 to 0.37 eV, or 14 to 27% of the species' change to the vacuum level. A line also depends on its structure: bonds 0.02 Å shorter moved one molecule's Hf 4f by 0.22 eV.", "substrate": {"about": "Its own lines are of a hole in a supercell of 64 atoms of the bulk crystal, at the slab's calculated lattice. The scales' crystals have lattices of their own, so even a pure metal's line can differ a little from the one that sets its scale.", "binding_energy_eV": {"W 4f7/2": {"r²SCAN": 31.39, "RPBE": 31.39, "PBEsol": 31.39}}, "clean_face's_work_function_eV": {"r²SCAN": 4.92, "RPBE": 4.68, "PBEsol": 4.92}, "work_function_with_the_species_in_r²SCAN_eV": 5.52}, "lines": [{"line": "W 4f7/2", "atom": "W1", "which_is": "W in WF6, bonded to 6 F", "atoms_like_it_with_itself": 1, "bond_lengths_ang": {"F": [1.84, 1.84, 1.87, 2.05, 2.05, 2.05]}, "height_over_the_clean_face's_outermost_heavy_atom_ang": 2.7, "binding_energy_eV": {"r²SCAN": 34.13, "RPBE": 33.97, "PBEsol": 33.93}, "shifts": [{"from": "the substrate's own line", "eV": {"r²SCAN": 2.74, "RPBE": 2.58, "PBEsol": 2.54}, "initial-state_part_in_r²SCAN_eV": 3.28, "final-state_part_in_r²SCAN_eV": -0.54}, {"from": "free WF6's W bonded to 6 F", "eV": {"r²SCAN": -6.82, "RPBE": -6.53, "PBEsol": -6.33}, "initial-state_part_in_r²SCAN_eV": -2.18, "final-state_part_in_r²SCAN_eV": -4.64}], "in_r²SCAN": {"bader_charge_without_and_with_the_hole_e": [2.58, 2.21], "species'_gain_of_bader_electrons_with_the_hole": 1.22, "correction_for_the_hole's_images_already_included_eV": 0.0}}, {"line": "F 1s", "atom": "F2", "which_is": "F in WF6, bonded to W, and to W of the surface", "atoms_like_it_with_itself": 3, "bond_lengths_ang": {"W": [2.05], "surface W": [2.11]}, "height_over_the_clean_face's_outermost_heavy_atom_ang": 2.1, "binding_energy_eV": {"r²SCAN": 684.86, "RPBE": 684.86, "PBEsol": 684.97}, "shifts": [{"from": "free WF6's F bonded to W", "eV": {"r²SCAN": -3.62, "RPBE": -3.6, "PBEsol": -3.45}, "initial-state_part_in_r²SCAN_eV": -0.59, "final-state_part_in_r²SCAN_eV": -3.03}], "in_r²SCAN": {"bader_charge_without_and_with_the_hole_e": [-0.71, -0.07], "species'_gain_of_bader_electrons_with_the_hole": 0.59, "correction_for_the_hole's_images_already_included_eV": 0.0}}, {"line": "F 1s", "atom": "F3", "which_is": "F in WF6, bonded to W", "atoms_like_it_with_itself": 1, "bond_lengths_ang": {"W": [1.87]}, "height_over_the_clean_face's_outermost_heavy_atom_ang": 4.1, "doubt": "The hole draws much of an electron from the slab, although it lies over 4 Å above the surface. That state may be weak in a spectrum, whose main line would then lie higher.", "binding_energy_eV": {"r²SCAN": 683.81, "RPBE": 683.92, "PBEsol": 683.99}, "shifts": [{"from": "free WF6's F bonded to W", "eV": {"r²SCAN": -4.67, "RPBE": -4.53, "PBEsol": -4.43}, "initial-state_part_in_r²SCAN_eV": -2.07, "final-state_part_in_r²SCAN_eV": -2.6}], "in_r²SCAN": {"bader_charge_without_and_with_the_hole_e": [-0.59, 0.03], "species'_gain_of_bader_electrons_with_the_hole": 0.82, "correction_for_the_hole's_images_already_included_eV": -0.08}}, {"line": "F 1s", "atom": "F4", "which_is": "F in WF6, bonded to W", "atoms_like_it_with_itself": 2, "bond_lengths_ang": {"W": [1.84]}, "height_over_the_clean_face's_outermost_heavy_atom_ang": 3.5, "binding_energy_eV": {"r²SCAN": 684.71, "RPBE": 684.73, "PBEsol": 684.78}, "shifts": [{"from": "free WF6's F bonded to W", "eV": {"r²SCAN": -3.77, "RPBE": -3.72, "PBEsol": -3.64}, "initial-state_part_in_r²SCAN_eV": -0.91, "final-state_part_in_r²SCAN_eV": -2.86}], "in_r²SCAN": {"bader_charge_without_and_with_the_hole_e": [-0.58, 0.03], "species'_gain_of_bader_electrons_with_the_hole": 0.79, "correction_for_the_hole's_images_already_included_eV": -0.02}}, {"line": "W 4f7/2", "atom": "W5", "which_is": "surface W bonded to 10 W, and to F of the species", "atoms_like_it_with_itself": 3, "bond_lengths_ang": {"W": "2.68 to 3.20", "species F": [2.1]}, "height_over_the_clean_face's_outermost_heavy_atom_ang": 0.1, "binding_energy_eV": {"r²SCAN": 31.51, "RPBE": 31.5, "PBEsol": 31.52}, "shifts": [{"from": "the substrate's own line", "eV": {"r²SCAN": 0.12, "RPBE": 0.11, "PBEsol": 0.13}, "initial-state_part_in_r²SCAN_eV": 0.26, "final-state_part_in_r²SCAN_eV": -0.14}], "in_r²SCAN": {"bader_charge_without_and_with_the_hole_e": [0.29, -0.28], "range_of_the_like_atoms'_initial-state_shifts_from_this_one_eV": [-0.11, 0.0], "correction_for_the_hole's_images_already_included_eV": 0.0}}], "agreement_of_the_functionals": {"shifts_whose_sign_they_agree_on": 6, "shifts_whose_sign_they_disagree_on": 0, "their_mean_span": "0.20 eV, or 6% of the shifts' mean size"}, "clean_face's_top_atoms'_binding_energies_in_r²SCAN_eV": ["W bonded to 10 W, 0.0 Å deep: 31.16", "W bonded to 14 W, 2.2 Å deep: 31.40"], "structure": {"about": "In Å, with z along the outward normal. The atoms with lines are numbered, and the rest of the species and the slab's nearest atoms follow.", "cell_ang": [[10.951, 0.0, 0.0], [-3.65, 10.325, 0.0], [0.0, 0.0, 21.0]], "atoms": ["W1 0.00 0.00 0.00", "F2 1.59 -1.12 -0.66", "F3 -1.02 0.72 1.40", "F4 -0.27 -1.64 0.77", "W5 -1.75 -0.72 -2.63", "F -1.95 -0.21 -0.61", "F 1.46 0.81 0.77", "F -0.45 1.91 -0.61", "W 0.09 1.89 -2.63", "W 0.92 -0.65 -2.60", "W -0.86 -3.29 -2.75", "W -0.84 0.59 -4.88", "W -2.68 -1.98 -4.91", "W -4.52 -0.70 -2.76", "W -2.71 1.92 -2.77", "W 1.88 -3.29 -2.77", "W -7.22 -0.68 -2.77", "W 0.05 -1.97 -4.89", "W -3.60 -3.27 -2.75", "W -3.58 0.59 -4.89", "W 2.80 -5.83 -2.76"]}, "run_times": ["the ground state of a slab in VASP, in PBEsol and then RPBE and then r²SCAN (71 atoms): 5,539 s on 16 vCPUs (AMD EPYC).", "a core hole of a slab in VASP, in PBEsol and then RPBE and then r²SCAN, 5 runs (71 atoms): 5,412 to 10,280 s each on 16 vCPUs (AMD EPYC, Intel Xeon)."]}